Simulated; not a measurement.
{"material": "amorphous SiO₂/largely crystalline HfO₂ with an oxide layer of 50% Rb and 50% Ta", "family": "dipole layers between amorphous silica and largely crystalline hafnia", "design": {"dopant": "Rb", "codopant": "Ta", "share": 50}, "added_cations_1e14_per_cm2": {"Rb": 3.63, "Ta": 3.63}, "method": "Learned potentials made this structure. NEP89 quenched the two films, and PET-MAD relaxed them, and then, with every mass set to 25 u, melted the middle of the stack at 5000 K, held it at 3200 K for 4.5 ps, cooled it to 1400 K in 9 ps and then to 100 K, and relaxed it. r²SCAN at 500 eV (PAW, Γ point, dipole correction) then relaxed it for up to 12 steps, towards 0.12 eV/Å. Atoms tagged 0 stayed where the potentials put them, and those tagged 2 moved as one body. The undoped stacks' and crystalline oxides' values were calculated beforehand in the DFT code, with the same PAW files. A threshold shift is the vacuum step of a blank, which is the same stack with a layer of HfO₂, less this stack's.", "check_against_measurements": "This method missed its check: for six elements, differences between mean shifts were 0.32 V off, where 0.25 was allowed and predicting no change gives 0.44. That supports a large change's direction, and not its size. The other quantities are unchecked. No measured shift was compared for Rb.", "limits": "There is no silicon channel, gate metal or fixed charge, and the layer was put at the interface by hand. The potentials have no explicit long-range electrostatics. PET-MAD's energies favour large dipoles more than r²SCAN's do, so it probably exaggerates differences between layers. The slab's free faces can set its gap. The melt's height is fixed by an assumed volume for each oxide, which the added thickness mostly repeats.", "note": "This is one small glass. Its step scatters from glass to glass by 0.6 to 1.2 V, depending on the layer, so only the mean of many is a prediction. A state's shares are as the DFT code divides it among the atoms, and another division would give other shares.", "zero_of_the_shifts": "The blank only adds HfO₂ to HfO₂, which should shift nothing, yet its vacuum step lies 0.26 ± 0.05 V from that of the stack with no layer, for an unknown cause. So the zero of these shifts is unsure by about that much, and those from the blank were mostly more negative than the measured ones.", "threshold_shift_of_all_cells_V": {"mean": -1.18, "standard_error": 0.084, "cells": 128, "mean_from_the_stack_with_no_layer": -0.916}, "r2SCAN": {"vacuum_step_hafnia_less_silica_eV": -0.933, "slab_gap_eV": 4.038, "highest_filled_state_shares": {"O": 0.95, "Si": 0.04, "Hf": 0.0, "Rb": 0.0, "Ta": 0.0}, "lowest_empty_state_shares": {"O": 0.37, "Si": 0.0, "Hf": 0.47, "Rb": 0.0, "Ta": 0.16}, "threshold_shift_V": -0.844, "largest_force_left_eV_per_angstrom": 0.69, "dopants": {"Rb": {"effective_coordination_number": 6.97, "oxygen_bond_angstrom": 2.987, "share_of_its_oxygens_on_Si": 0.57, "share_of_its_oxygens_on_Hf": 0.43}, "Ta": {"effective_coordination_number": 4.86, "oxygen_bond_angstrom": 1.923, "share_of_its_oxygens_on_Si": 0.4, "share_of_its_oxygens_on_Hf": 0.55}}, "Si_O_Si_bridges": 44, "oxygens_on_one_Si": 9, "O_O_bonds": 0}, "structure_from_the_learned_potentials": {"cell_angstrom": [10.5, 10.5, 30.0], "elements": "O O Si O Si Si Si O O O O Si O O O O O O O Si O Si O Si O Si Si O O Si O Si O O O O O Si O O Si O Si Si O O Si O O O O Si Si O O O Si O Si O O O O O O O O Si O Si Si O O O O O Hf O O Hf Hf Hf O O Hf O O O O O Hf O O Hf Hf Hf Hf O O O O O Hf O Hf O O O Hf O O O O O O O Hf Hf Hf Hf Hf O Hf Hf O O O O O O Hf O O Hf O O O Hf O O Hf O O O O Rb O Ta Ta O Rb O O O O Rb O O Ta Ta O O Rb O", "tags": "10101110010010010110101010010010010000111011101000000100111001110110001011212111111121122221121212111121122121122222111111212111111121111221111111111111111111111111", "positions_angstrom": [[3.605, 1.368, 10.05], [4.858, 1.587, 7.667], [5.937, 6.642, 10.148], [4.294, 5.002, 6.745], [10.413, 1.096, 10.775], [3.081, 0.043, 10.84], [8.04, 0.147, 15.045], [9.667, 4.363, 6.149], [8.791, 8.791, 8.293], [4.999, 4.254, 12.426], [9.619, 6.216, 7.813], [8.195, 3.984, 6.77], [6.726, 5.557, 11.064], [8.882, 0.385, 5.198], [7.023, 5.058, 6.414], [10.416, 2.562, 9.984], [2.601, 3.229, 5.934], [2.908, 9.262, 9.894], [7.907, 2.259, 10.488], [2.325, 1.642, 6.034], [2.069, 7.132, 10.912], [7.65, 1.052, 6.044], [7.403, 3.186, 12.595], [9.894, 7.629, 8.549], [4.418, 6.741, 10.742], [5.708, 5.776, 7.002], [1.197, 8.036, 6.273], [0.403, 5.807, 12.167], [0.794, 8.129, 7.871], [0.125, 5.529, 6.719], [6.297, 8.288, 10.432], [8.999, 10.402, 8.298], [2.305, 1.253, 7.637], [9.266, 0.907, 15.882], [0.942, 1.291, 5.292], [7.701, 0.554, 7.596], [5.988, 5.991, 8.59], [3.509, 1.893, 8.544], [6.887, 0.248, 11.565], [8.646, 7.02, 12.26], [6.563, 4.577, 12.421], [0.524, 9.231, 5.421], [5.986, 9.402, 11.682], [3.308, 7.686, 10.017], [1.53, 7.832, 13.487], [8.339, 3.732, 8.367], [1.809, 6.593, 12.43], [3.242, 3.494, 8.554], [4.696, 9.592, 7.11], [5.389, 7.23, 6.34], [7.774, 2.646, 5.991], [4.857, 0.524, 6.409], [4.173, 8.086, 7.018], [9.203, 4.747, 10.651], [3.883, 7.493, 8.512], [3.593, 0.827, 5.425], [8.902, 3.342, 9.858], [4.347, 9.985, 11.78], [9.595, 6.208, 11.258], [1.544, 5.079, 7.379], [6.196, 0.616, 5.51], [6.303, 8.511, 13.031], [7.076, 5.485, 13.696], [9.977, 7.272, 10.105], [0.556, 6.672, 5.652], [9.579, 0.113, 9.804], [8.761, 8.822, 18.026], [10.387, 0.167, 5.778], [2.803, 8.039, 6.157], [2.924, 4.26, 7.149], [7.794, 1.584, 12.141], [10.269, 0.291, 7.388], [7.349, 2.573, 20.395], [8.427, 0.995, 21.994], [5.979, 4.578, 22.978], [2.694, 2.78, 22.265], [1.704, 6.324, 23.955], [4.912, 6.432, 21.335], [3.473, 6.416, 18.732], [10.332, 10.279, 17.58], [2.991, 5.043, 17.148], [5.331, 2.605, 19.106], [8.53, 9.199, 14.439], [8.447, 8.152, 21.983], [9.39, 1.076, 23.733], [8.531, 0.846, 18.364], [10.191, 9.918, 19.905], [5.978, 1.078, 22.985], [8.176, 2.826, 24.08], [3.034, 8.076, 23.916], [6.867, 6.33, 22.36], [5.888, 8.349, 18.294], [3.613, 3.195, 18.141], [1.705, 9.822, 23.958], [3.916, 8.116, 22.047], [6.868, 2.827, 22.36], [1.79, 2.856, 19.172], [8.174, 6.32, 24.075], [7.374, 5.683, 17.942], [1.681, 9.92, 18.16], [3.141, 1.214, 20.03], [0.676, 1.67, 20.432], [9.391, 4.576, 23.72], [8.497, 3.981, 15.925], [7.812, 4.534, 19.583], [3.03, 1.074, 23.906], [10.453, 2.818, 23.017], [2.605, 8.24, 20.378], [6.868, 9.828, 22.363], [8.305, 4.576, 21.867], [2.486, 6.3, 22.071], [8.173, 9.822, 24.086], [10.452, 6.324, 23.019], [10.452, 9.822, 23.028], [5.977, 8.078, 22.987], [0.665, 4.571, 24.793], [3.868, 4.517, 22.049], [3.945, 1.092, 22.09], [9.215, 1.418, 20.181], [6.753, 5.037, 15.963], [8.912, 2.6, 17.229], [9.421, 3.352, 19.11], [9.39, 8.076, 23.729], [1.901, 6.273, 19.981], [3.032, 4.578, 23.905], [5.318, 3.863, 15.099], [4.991, 5.656, 16.991], [2.467, 9.983, 22.116], [5.677, 0.695, 18.641], [1.396, 4.719, 18.349], [5.55, 6.413, 18.824], [4.928, 9.814, 21.524], [0.664, 1.076, 24.802], [8.944, 8.102, 19.948], [2.558, 4.18, 15.444], [7.425, 6.566, 20.29], [2.57, 4.373, 20.457], [1.704, 2.823, 23.953], [0.663, 8.07, 24.8], [0.004, 6.911, 19.861], [1.784, 10.139, 20.102], [6.966, 10.302, 16.264], [0.431, 1.836, 17.669], [4.976, 2.759, 21.291], [1.479, 0.556, 11.207], [4.47, 8.567, 15.83], [9.57, 6.716, 14.82], [7.756, 7.502, 13.932], [3.793, 3.969, 13.965], [6.886, 7.065, 15.519], [2.254, 3.815, 10.961], [3.086, 2.449, 13.337], [2.8, 5.554, 13.109], [5.751, 4.563, 19.716], [7.622, 1.089, 13.812], [1.234, 0.68, 14.146], [1.886, 6.676, 16.243], [0.431, 9.201, 15.929], [0.667, 7.545, 15.188], [6.942, 9.896, 18.235], [7.436, 9.719, 20.211], [6.954, 3.097, 17.893], [10.09, 3.821, 13.879], [9.538, 1.275, 12.153]]}, "structure_after_r2SCAN": {"cell_angstrom": [10.5, 10.5, 30.0], "elements": "O O Si O Si Si Si O O O O Si O O O O O O O Si O Si O Si O Si Si O O Si O Si O O O O O Si O O Si O Si Si O O Si O O O O Si Si O O O Si O Si O O O O O O O O Si O Si Si O O O O O Hf O O Hf Hf Hf O O Hf O O O O O Hf O O Hf Hf Hf Hf O O O O O Hf O Hf O O O Hf O O O O O O O Hf Hf Hf Hf Hf O Hf Hf O O O O O O Hf O O Hf O O O Hf O O Hf O O O O Rb O Ta Ta O Rb O O O O Rb O O Ta Ta O O Rb O", "tags": "10101110010010010110101010010010010000111011101000000100111001110110001011212111111121122221121212111121122121122222111111212111111121111221111111111111111111111111", "positions_angstrom": [[3.497, 1.368, 10.046], [4.858, 1.587, 7.667], [5.79, 6.669, 10.112], [4.294, 5.002, 6.745], [10.267, 1.111, 10.864], [2.891, 0.059, 10.806], [7.561, 0.288, 14.883], [9.667, 4.363, 6.149], [8.791, 8.791, 8.293], [4.731, 4.308, 12.399], [9.619, 6.216, 7.813], [8.195, 3.984, 6.77], [6.529, 5.571, 11.037], [8.882, 0.385, 5.198], [7.023, 5.058, 6.414], [10.289, 2.6, 10.095], [2.601, 3.229, 5.934], [2.799, 9.299, 9.801], [7.73, 2.31, 10.412], [2.325, 1.642, 6.034], [1.917, 7.215, 10.851], [7.65, 1.052, 6.044], [7.173, 3.263, 12.494], [9.894, 7.629, 8.549], [4.268, 6.754, 10.724], [5.708, 5.776, 7.002], [1.197, 8.036, 6.273], [0.234, 5.906, 12.205], [0.794, 8.129, 7.871], [0.125, 5.529, 6.719], [6.115, 8.321, 10.331], [8.999, 10.402, 8.298], [2.305, 1.253, 7.637], [8.696, 1.152, 15.758], [0.942, 1.291, 5.292], [7.701, 0.554, 7.596], [5.988, 5.991, 8.59], [3.509, 1.893, 8.544], [6.672, 0.285, 11.366], [8.398, 7.052, 12.201], [6.304, 4.629, 12.384], [0.524, 9.231, 5.421], [5.789, 9.449, 11.556], [3.192, 7.727, 9.972], [1.201, 8.066, 13.362], [8.339, 3.732, 8.367], [1.584, 6.803, 12.394], [3.242, 3.494, 8.554], [4.696, 9.592, 7.11], [5.389, 7.23, 6.34], [7.774, 2.646, 5.991], [4.857, 0.524, 6.409], [4.173, 8.086, 7.018], [9.057, 4.788, 10.677], [3.883, 7.493, 8.512], [3.593, 0.827, 5.425], [8.8, 3.375, 9.887], [4.15, 9.973, 11.745], [9.416, 6.256, 11.271], [1.544, 5.079, 7.379], [6.196, 0.616, 5.51], [6.058, 8.554, 12.907], [6.724, 5.577, 13.664], [9.894, 7.271, 10.106], [0.556, 6.672, 5.652], [9.503, 0.15, 9.809], [7.995, 9.16, 17.833], [10.387, 0.167, 5.778], [2.803, 8.039, 6.157], [2.924, 4.26, 7.149], [7.547, 1.63, 12.016], [10.269, 0.291, 7.388], [6.49, 2.925, 20.194], [7.505, 1.4, 21.853], [5.087, 4.996, 22.808], [1.817, 3.198, 22.102], [0.812, 6.742, 23.785], [4.036, 6.83, 21.193], [2.741, 6.776, 18.605], [9.532, 10.512, 17.39], [2.317, 5.386, 17.019], [4.637, 3.044, 18.917], [8.095, 9.309, 14.434], [7.56, 8.595, 21.802], [8.497, 1.493, 23.563], [7.778, 1.204, 18.122], [9.342, 10.214, 19.763], [5.085, 1.495, 22.816], [7.283, 3.243, 23.91], [2.142, 8.494, 23.746], [5.975, 6.748, 22.19], [5.095, 8.762, 18.088], [2.832, 3.541, 18.056], [0.812, 10.239, 23.789], [3.026, 8.525, 21.886], [5.976, 3.244, 22.19], [0.961, 3.238, 19.099], [7.281, 6.738, 23.905], [6.754, 6.141, 17.869], [0.88, 10.381, 18.033], [2.233, 1.609, 19.918], [-0.236, 1.967, 20.273], [8.499, 4.994, 23.55], [8.059, 4.348, 15.838], [7.086, 4.923, 19.447], [2.138, 1.491, 23.736], [9.56, 3.236, 22.847], [1.735, 8.622, 20.201], [5.975, 10.245, 22.193], [7.421, 4.978, 21.688], [1.607, 6.716, 21.905], [7.281, 10.239, 23.916], [9.56, 6.741, 22.849], [9.559, 10.239, 22.858], [5.085, 8.495, 22.817], [-0.228, 4.989, 24.623], [2.984, 4.946, 21.905], [3.063, 1.513, 21.925], [8.298, 1.665, 20.032], [6.23, 5.22, 15.997], [8.366, 2.941, 17.109], [8.658, 3.663, 19.031], [8.497, 8.494, 23.559], [1.075, 6.667, 19.762], [2.14, 4.995, 23.735], [4.875, 3.975, 15.128], [4.346, 5.943, 16.868], [1.619, 10.365, 21.966], [4.905, 1.15, 18.266], [0.644, 5.129, 18.154], [4.794, 6.816, 18.657], [4.067, 10.226, 21.325], [-0.228, 1.494, 24.632], [8.092, 8.45, 19.766], [2.101, 4.414, 15.32], [6.547, 7.007, 20.159], [1.682, 4.794, 20.324], [0.811, 3.24, 23.783], [-0.229, 8.488, 24.63], [-0.864, 7.251, 19.691], [0.896, 10.527, 19.98], [6.355, 10.542, 16.012], [-0.201, 2.314, 17.496], [4.109, 3.173, 21.091], [1.329, 0.556, 11.18], [4.096, 8.566, 15.109], [9.188, 6.898, 14.772], [7.437, 7.55, 13.881], [3.465, 4.195, 13.899], [6.41, 7.219, 15.405], [2.102, 4.009, 10.853], [2.657, 2.717, 13.306], [2.681, 5.898, 13.106], [5.023, 4.976, 19.546], [7.141, 1.146, 13.62], [1.968, 1.587, 15.888], [1.414, 7.041, 16.044], [-0.096, 9.527, 15.811], [0.194, 7.912, 15.015], [6.149, 10.294, 17.972], [6.667, 10.229, 19.964], [6.258, 3.611, 17.674], [9.786, 3.75, 13.813], [9.267, 1.279, 12.154]]}, "run_times": ["melt and quench of 2 cells with the learned potential PET-MAD, 64 runs (164 atoms): 2,657 to 6,683 s each on 4 vCPUs (AMD EPYC, Intel Xeon).", "r²SCAN relaxation, 128 runs (164 atoms): 102 to 1,099 s each on 16 vCPUs (AMD EPYC, Intel Xeon).", "HSE06 single point, 4 runs (164 atoms): 450 to 1,037 s each on 16 vCPUs (AMD EPYC, Intel Xeon)."]}